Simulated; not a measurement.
{"formula": "Bi3AsSe2", "space_group": "C2/c", "property": "Bader charges", "method": {"name": "r²SCAN+rVV10, with Bader's analysis of the density", "program": "our DFT code", "known_error": "In our tests on over 100 crystals, our DFT code's and VASP's mean charges of an element differed by 0.01 e in the median, and by about 0.3 e at most, in perchlorates, where our DFT code's match a calculation with all the electrons."}, "notes": ["A Bader charge is not an oxidation state: in a salt it's usually smaller, and in an alloy it also counts how the atoms share the space.", "Our own script averages the atoms' charges, and gives any maximum of the density on a bond between two like atoms of a non-metal or metalloid to those atoms.", "Electrons between the atoms, as in an electride, count as an atom's unless the density has a maximum there.", "The values leave out spin–orbit coupling."], "caution": "The crystal's structure or ground state is in some doubt; see the notes after the results.", "structure": {"cell": {"a": 6.968, "b": 13.871, "c": 7.427, "beta": 113.91}, "sites": [["Bi", "4c", 0.25, 0.25, 0], ["Bi", "8f", 0.2392, 0.0779, 0.4997], ["As", "4e", 0, 0.9184, 0.25], ["Se", "4e", 0, 0.2452, 0.25], ["Se", "4e", 0, 0.584, 0.25]], "relaxed_in": "r²SCAN+rVV10", "starting_structure": "a calculated one from the Alexandria database"}, "values": {"mean_charges_e": {"Bi": 0.72, "As": -0.65, "Se": -0.76}, "mean_basin_volumes_Å3": {"Bi": 26.9, "As": 26.6, "Se": 28.3}}, "ground_state": {"method": "r²SCAN+rVV10", "program": "our DFT code", "energy_above_hull_meV_per_atom": 125, "magnetic_order": "none"}, "notes_on_the_results": {"notes": ["The remaining notes are on the crystal's structure and ground state.", "Started from a learned potential's guess instead, DFT relaxes the crystal into another form, with space group C2/c and 27.38 Å³ per atom, which is 6 meV per atom lower, and which the energy above the hull doesn't count."]}, "run_times": {"this_property": ["Our DFT code, r²SCAN+rVV10 single point with Bader charges (12 atoms, 7×7×7 k-mesh): 28 s on 16 vCPUs (AMD EPYC)."]}}